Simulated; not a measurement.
{"formula": "Ge3N4", "space_group": "I-43d", "property": "lattice thermal conductivity", "of": {"temperature_K": 600}, "method": {"name": "the phonons' Boltzmann equation with three-phonon, four-phonon and isotope scattering, and wave-like tunnelling between branches, on forces from r²SCAN", "program": "The DFT code, phono3py 4.13 and FourPhonon 1.3, with our own scripts for the force constants and the isotopes' scattering", "known_error": "In our test of r²SCAN near 300 K on 44 crystals that are bonded in three dimensions, it lay typically 13% above single crystals' measured values and 50% above polycrystals', and one in ten was off by a factor of 2. Our tests used an earlier version of our scripts."}, "notes": ["The conductivity is a mean over directions, for the perfect lattice as it is at 0 K, whether or not that survives to this temperature.", "The force constants were fitted to the forces in 56 randomly displaced supercells, with Born charges found by perturbation theory with r²SCAN.", "The strongest bonds set the cubic forces' share, which says little of a loosely held atom.", "The carriers' medians are weighted by the heat that each mode carries, and that of the free path needn't be the product of the other two. These medians follow whichever modes still carry the heat, so more scattering can raise them.", "Branches are counted from the lowest at each wavevector.", "The phonons' mesh has 729 wavevectors, and a listed mode's share of the heat is that of all its equivalent wavevectors together. The modes nearest Γ also stand for the longer waves that the mesh misses, so their shares, and those of the lowest frequencies, depend on the mesh.", "Tunnelling between branches is in the conductivity, and is left out of the shares of the heat and of the medians.", "Wavevectors q are in the reciprocal axes of the conventional cell.", "The remaining notes are on the crystal's structure and ground state.", "A real form can lie above another if it is made at high pressure or temperature. DFT can also misrank two forms, as r²SCAN puts rutile above anatase, and hcp Co above bcc.", "The gap in r²SCAN is typically 20 to 30% too narrow, by our tests."], "caution": "The crystal's structure or ground state is in some doubt; see the notes after the results.", "structure": {"cell": {"a": 6.806}, "sites": [["Ge", "12a", 0.375, 0, 0.25], ["N", "16c", 0.2227, 0.2227, 0.2227]], "relaxed_in": "r²SCAN", "starting_structure": "a calculated one from the Alexandria database"}, "values": {"conductivity_W_per_m_K": 38, "isotopically_pure_conductivity_W_per_m_K": 40, "conductivity_in_100_nm_grains_W_per_m_K": 20, "frequency_below_which_heat_is_carried_in_100_nm_grains_cm-1": {"50%": 160, "90%": 315}, "percent_of_heat_by_the_lowest_three_branches_in_100_nm_grains": 49, "lattice_thermal_diffusivity_mm2_per_s": 12, "isochoric_heat_capacity_MJ_per_m3_K": 3.23, "heat_carriers": {"median_free_path_nm": null, "median_speed_km_per_s": 3.8, "median_lifetime_ps": null, "percent_of_heat_capacity_that_carries_half_the_heat": null}, "frequency_below_which_heat_is_carried_cm-1": {"50%": 108, "90%": 265}, "percent_of_heat_by_frequency_cm-1": {"0 to 50": 12, "50 to 100": 34, "100 to 150": 20, "150 to 200": 14, "200 to 250": 7, "250 to 300": 6, "300 to 350": 3, "over 350": 4}, "percent_of_heat_by_branch": {"1": 28, "2": 21, "3": 19, "4": 3, "5": 3, "6": 2, "7 to 42": 24}, "modes_that_carry_the_most_heat": [{"branch": 3, "at": "q = (1/9, 1/9, 0)", "equivalent_wavevectors": 12, "frequency_cm-1": 63, "speed_km_per_s": 8.0, "lifetime_ps": null, "percent_of_heat": null}, {"branch": 2, "at": "q = (1/9, 1/9, 0)", "equivalent_wavevectors": 12, "frequency_cm-1": 40, "speed_km_per_s": 5.1, "lifetime_ps": null, "percent_of_heat": null}, {"branch": 1, "at": "q = (1/9, 1/9, 0)", "equivalent_wavevectors": 12, "frequency_cm-1": 25, "speed_km_per_s": 3.2, "lifetime_ps": null, "percent_of_heat": null}, {"branch": 2, "at": "q = (2/9, 1/9, 1/9)", "equivalent_wavevectors": 24, "frequency_cm-1": 62, "speed_km_per_s": 4.8, "lifetime_ps": null, "percent_of_heat": null}, {"branch": 3, "at": "q = (2/9, 1/9, 1/9)", "equivalent_wavevectors": 24, "frequency_cm-1": 107, "speed_km_per_s": 7.4, "lifetime_ps": null, "percent_of_heat": null}, {"branch": 1, "at": "q = (2/9, 1/9, 1/9)", "equivalent_wavevectors": 24, "frequency_cm-1": 51, "speed_km_per_s": 3.8, "lifetime_ps": null, "percent_of_heat": null}, {"branch": 1, "at": "q = (1/3, 1/9, 0)", "equivalent_wavevectors": 24, "frequency_cm-1": 74, "speed_km_per_s": 5.3, "lifetime_ps": null, "percent_of_heat": null}, {"branch": 1, "at": "q = (1/3, 2/9, 1/9)", "equivalent_wavevectors": 48, "frequency_cm-1": 72, "speed_km_per_s": 3.6, "lifetime_ps": null, "percent_of_heat": null}], "heat_capacity_weighted_anharmonic_linewidth_percent_of_frequency": 0.46, "cubic_forces_at_classical_thermal_displacements_percent_of_harmonic": 17, "four_phonon_percent_of_heat_carrying_phonons_scattering": 7, "tunnelling_percent_of_conductivity": 2}, "ground_state": {"method": "r²SCAN", "program": "dft", "energy_above_hull_meV_per_atom": 58, "magnetic_order": "none"}, "notes_on_the_results": {"notes": ["The isotopes' scattering is by Tamura's formula, with each atom's density of modes from our own sum over 23,809 wavevectors, in place of phono3py's widths. The Boltzmann equation's time includes two further solutions that were made as checks.", "In a piezoelectric crystal single modes' lifetimes are sensitive to the dynamical quadrupoles, which are left out. So the listed modes have no lifetimes or shares of the heat, and only the speed is given for the carriers.", "The conductivity would be 9% higher without four-phonon scattering, and unchanged in the relaxation-time approximation.", "Our own correction for the longest sound waves, which phono3py's mesh samples poorly, gives 10% of the conductivity.", "The grains' walls are taken to scatter every phonon. The conductivity in grains includes 0.87 W/(m K) of tunnelling, which was calculated again with the walls' scattering added to the modes' widths.", "By the fitted force constants, the lowest optical mode at Γ is 153 cm⁻¹, with 90% of its kinetic energy on Ge; and the lowest mode of the waves that double the cell, at N, is 104 cm⁻¹, moving the atoms mostly across the wavevector, with 84% of its kinetic energy on Ge and 16% on N. A mode can be low because its atoms are heavy, so these shares needn't show which atom is held most loosely.", "A separate calculation of its harmonic spectrum, by frozen waves, found no imaginary mode at its own wavevectors.", "The remaining notes are on the crystal's structure and ground state.", "The crystal lies 58 meV per atom above another structure of this formula, one from the Materials Project in space group P31c."]}, "run_times": {"this_property": ["Drawing of randomly displaced supercells: 2 s on 4 vCPUs (Intel Xeon).", "r²SCAN single point, 46 runs: from 6 s (56 atoms, 2×2×2 k-mesh) to 17 s (70 atoms, 12 k-points) on 16 vCPUs (AMD EPYC), summing to 8.2 min.", "r²SCAN single point, 14 runs: from 14 s (56 atoms, 4 k-points) to 24 s (70 atoms, 4 k-points) on 4 vCPUs (AMD EPYC), summing to 4.6 min.", "r²SCAN DFPT permittivity and Born charges with their ground state (14 atoms, 5×5×5 k-mesh, further k-points of its own for the field's response): 14 s on 16 vCPUs (AMD EPYC).", "phono3py and FourPhonon, phonon Boltzmann transport with three-phonon scattering and randomly sampled four-phonon processes, after a fit of force constants to given forces (14 atoms, 729 three-phonon q-points): 2.4 min on 16 vCPUs (AMD EPYC).", "Together these used 3.2 vCPU-hours."]}}